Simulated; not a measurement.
{"formula": "Ag2CdSiSe3S", "space_group": "Cm", "property": "point defect", "of": {"defect": "F on S's site"}, "method": {"name": "HSE06 supercell at one k-point, with the atoms held where r²SCAN+rVV10 left them after a search in PBEsol, and corrected for its size", "program": "VASP 6.6.1, with our DFT code for the band gap and the permittivities, and pydefect 0.10.1 for the correction", "known_error": "Twenty donors' levels were 0.13 eV from measured ones on average, but the eight deeper than 0.1 eV were 0.3 off and the worst 1.2."}, "notes": ["Charges from +1 to −1 were calculated, in a supercell of 48 atoms whose images lie 10.8 Å apart. There, at one mean-value k-point, away from Γ, VASP relaxed twelve defect structures with PBEsol, and then, with r²SCAN+rVV10, the best at each charge that the defect held. A relaxation stops, often at its first step in the second functional, once it is predicted to gain under 4 meV more in the first or 8 meV in the second, and that gain is counted. One that runs out of steps may have up to 50 meV left. The size correction (after Kumagai and Oba) uses a static permittivity of 8.9 to 10.6 by axis.", "Only the nearest neighbours are listed, so longer bonds may be left out.", "The remaining notes are on the crystal's structure and ground state.", "r²SCAN+rVV10 puts Cu's and Ag's filled d levels too high, so such a compound's gap is typically 0.6 to 1.1 eV too narrow, and can close."], "values": {"host_band_gap_eV": 1.52, "stable_charges": [1, -1], "transition_levels": [{"charges": "+1/-1", "above_valence_band_eV": 1.19, "below_conduction_band_eV": 0.33}]}, "structure": {"cell": {"a": 8.05, "b": 8.149, "c": 7.134, "beta": 123.69}, "sites": [["Ag", "4b", 0, 0.2303, 0], ["Cd", "2a", 0.5122, 0, 0.4839], ["Si", "2a", 1.0114, 0, 0.4836], ["Se", "2a", 0.6703, 0, 0.2408], ["Se", "4b", 0.1157, 0.2221, 0.7178], ["S", "2a", 0.1257, 0, 0.2758]], "relaxed_in": "r²SCAN+rVV10", "starting_structure": "a calculated one from the Open Quantum Materials Database"}, "ground_state": {"method": "r²SCAN+rVV10", "program": "our DFT code", "energy_above_hull_meV_per_atom": 43, "magnetic_order": "none"}, "notes_on_the_results": {"notes": ["VASP then ran HSE06 on three of the defect's structures and on the perfect cell, with the atoms held. Those are the states that were stable in r²SCAN or might become so, and the hybrid hasn't tested any other charge. The valence-band top is the perfect cell's highest level, moved by r²SCAN's step from its k-point to the true top, and the gap of 1.5 eV is HSE06's by our DFT code.", "As the Fermi level rises through the gap, the defect's charge goes from +1 to −1. (+1/−1) lies 1.19 eV above the valence-band top and 0.33 eV below the conduction-band bottom. It takes more than one electron at once (negative U), and there the charge 0 lies 0.24 eV higher.", "Counting from the valence-band top, the study from r²SCAN+rVV10's energies, in the same gap, has (+1/−1) at 0.92 eV.", "At a charge of +1, it has 1 Si at 1.61 Å, where S had 1 Si at 2.14 Å, 2 Ag at 2.49 Å and 1 Cd at 2.60 Å (of which 2 Ag are now 3.54 Å away and 1 Cd is now 3.65 Å away), and lies 0.6 Å off the site, and one Cd atom has moved 0.7 Å away from the defect's site. At a charge of −1, it has 1 Si at 1.61 Å, where S had 1 Si at 2.14 Å, 2 Ag at 2.49 Å and 1 Cd at 2.60 Å (of which 2 Ag are now 2.85 to 2.91 Å away and 1 Cd is now 3.00 Å away), and lies 0.9 Å off the site, and 2 Ag atoms have moved 1.2 to 1.3 Å off their sites."]}, "run_times": {"this_property": ["Our DFT code, r²SCAN single point, 2 runs (8 atoms): 14 s (60 k-points) and 16 s (200 k-points) on 4 vCPUs.", "Our DFT code, r²SCAN single point with band energies, 3 runs (8 atoms): from 15 s (128 k-points, bands at 10 k-points) to 46 s (128 k-points, bands at 173 k-points) on 4 vCPUs, summing to 81 s.", "Our DFT code, HSE06 single point with band energies (8 atoms, 75 k-points, bands at 2 k-points): 1.7 min on 16 vCPUs (AMD EPYC).", "Our DFT code, r²SCAN DFPT Γ-point phonons, permittivity and Born charges with their ground state (8 atoms, 128 k-points, 432-point k-mesh for the density and further k-points of its own for the field's response): 2.0 min on 16 vCPUs (AMD EPYC).", "pydefect, finite-size charge corrections, 13 runs: 2 to 4 s each on 4 vCPUs (AMD EPYC), summing to 37 s.", "Its runs, timed or not, include those on the perfect crystal, and the semilocal search for the defect's structures."]}}